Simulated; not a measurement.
{"formula": "Hf3Ge2", "space_group": "P4/mbm", "property": "dilute substitutional solute", "of": {"solute": "Ag"}, "method": {"name": "r²SCAN supercell, relaxed in a fixed cell and corrected for its strain", "program": "dft", "known_error": "In pure non-magnetic metals, plain r²SCAN missed 22 measured heats of solution by 0.13 eV on average and up to 0.5, 32 changes of volume by 0.6 Å³ and up to 3.8, with transition metals' the worst, and 18 bindings with a vacancy by 0.07 eV and up to 0.2, and all three heats at saturation were 0.3 to 0.7 eV too high; no compound was checked."}, "notes": ["One atom of Ag took the place of one of Hf or Ge in a supercell of 60 atoms that repeats every 10.1 Å, and the atoms were relaxed in the fixed cell. Each of three unlike sites was calculated.", "An element's sites are numbered in the order in which the structure lists them.", "The values leave out spin–orbit coupling."], "structure": {"cell": {"a": 7.115, "c": 3.703}, "sites": [["Hf", "2a", 0, 0, 0], ["Hf", "4h", 0.1698, 0.6698, 0.5], ["Ge", "4g", 0.3692, 0.8692, 0]], "relaxed_in": "r²SCAN", "starting_structure": "a calculated one from the Materials Project"}, "values": {"replaces": "Hf", "site": ["Hf", "2a", 0, 0, 0], "heat_of_solution_from_its_element_eV": 0.97, "chemical_potential_of_the_replaced_atom_for_that_heat_from_its_element_eV": -0.72, "heat_of_solution_at_saturation_eV": 0.97, "change_of_volume_Å3_per_solute_atom": -2.7}, "ground_state": {"method": "r²SCAN", "program": "dft", "energy_above_hull_meV_per_atom": 0, "magnetic_order": "none"}, "notes_on_the_results": {"notes": ["Its heat of solution on Hf1 is 0.97 eV, counted from fcc Ag (space group Fm-3m). That is for the growth of the host that favours the solute most, with a chemical potential, counted from the element at 0 K, of −0.72 eV for Hf, in equilibrium with solid Hf₅Ge₄ from the Materials Project. The heat would be 1.28 eV on Ge and 2.06 eV on Hf2, in the growth that favours each. So those differences needn't be site preferences. The Ag prefers the site of Hf1 to that of Ge by 0.63 eV where the host is grown poorest in Hf, and the site of Hf1 to that of Ge by 0.10 eV where it is poorest in Ge. None of the compounds of Ag that were calculated would form first in that growth, so the heat at saturation is the same. The higher the heat at saturation, the less dissolves.", "With the Ag on Hf1, relaxing moves the nearest atoms: 4 Ge by 0.04 Å outwards; 8 Hf by 0.01 Å inwards. The Ag stays on the site, and as nearest neighbours has 4 Ge at 2.83 Å and 8 Hf at 3.22 Å. By the cell's stress and the host's bulk modulus, each atom of Ag would shrink the crystal by 2.7 Å³, or 15% of a mean atom's volume. The Ag has next to no moment.", "On Ge the Ag would change the volume by +4.7 Å³, and has 1 Ge at 2.60 Å and 8 Hf at 2.79 to 2.90 Å. On Hf2 it would change the volume by +0.7 Å³, and has 6 Ge at 2.79 to 2.82 Å and 5 Hf at 3.26 Å.", "No site between the atoms was calculated. Each cell was relaxed again after the Ag had been pushed 0.3 Å off its place, so that no symmetry could hold it. That gained no more than 0.02 eV. A lower form may still have been missed. Zero-point motion and the entropy of vibrations are left out."]}, "run_times": {"this_property": ["Choice of a supercell: 2 s on 16 vCPUs (AMD EPYC).", "r²SCAN single point, 3 runs (10 atoms, 768 k-points): 25 to 27 s each on 4 vCPUs (AMD EPYC), summing to 78 s.", "r²SCAN single point, 6 runs (60 atoms): from 59 s (3×3×3 k-mesh, spin-polarised) to 6.0 min (128 k-points) on 16 vCPUs (AMD EPYC), summing to 23 min.", "r²SCAN relaxation in a fixed cell, 9 runs (60 atoms, 3×3×3 k-mesh): from 48 s (4 steps) to 6.0 min (6 steps) on 16 vCPUs (AMD EPYC), summing to 27 min.", "Together these used 13 vCPU-hours.", "Its runs, timed or not, include those on the perfect crystal, but not any shared ones behind its elements' energies and its competing phases."]}}